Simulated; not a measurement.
{"material": "amorphous Nb₀.₉Zr₀.₁O₂.₄₅ on GaSb", "family": "amorphous insulators on silicon, germanium and other cubic channels", "design": {"channel": "GaSb", "host": "Nb", "guest": "Zr", "share": 0.1, "nitrogen": 0}, "what": "one periodic stack of amorphous Nb₀.₉Zr₀.₁O₂.₄₅ and GaSb(001), with two interfaces", "formula": "Ga48Nb38Zr4O115Sb40", "method": "A stack is periodic, with two abrupt interfaces on GaSb(001), and has no native oxide, interlayer, hydrogen or fixed charge. Both of the channel's faces end in Ga. The insulator has just enough extra anions to take the electrons of the faces' cut bonds. The insulator was melted and quenched between the faces by the learned potential PET-MAD, with every mass set to 25 u, under restraints that keep the channel whole, its back bonds free of anions, the anions apart and the film unpolarised. Then r²SCAN relaxed it for up to about eight steps at one k-point, with the channel's inner planes held, and lined up the two sides by the potentials at their atoms. The insulator's edges are medians over 6 cells of the glass alone, which PET-MAD quenched and r²SCAN relaxed. They are from PBE0 with 1/ε∞ of exact exchange, in one snapshot of PET-MAD's zero-point and 300 K vibrations. The channel's edges are HSE06's at r²SCAN's lattice, with the valence edge raised as spin–orbit coupling raises r²SCAN's. The code is our DFT code, but for the channel's lattice and spin–orbit shift and the glass's ε∞, which are VASP's.", "check_against_measurements": {"summary": "This method failed its check, against internal photoemission from one group on 12 channels and photoemission from seven groups on silicon. Between channels, a change in the insulator's conduction edge over the channel's valence edge was 0.68 eV off (root mean square), where 0.5 was allowed and predicting no change gives 0.70. A change of insulator was 0.69 eV off for electrons, against 0.64, and 0.87 for holes, against 0.92. Without silica, both were about twice as far off as predicting no change. Against internal photoemission, the conduction edges of insulators other than silica lay 0.5 eV too low on silicon, on average, and 0.5 eV too high on germanium. Barriers for holes were 0.7 eV too high on average, and Al₂O₃'s and HfO₂'s on silicon 0.9 to 2.3 eV too high. Nine of the alloy channels weren't compared, SiGe among them. The channel's gap, which the barrier for electrons subtracts, is unchecked, as are the density, the permittivity and the bonds.", "properties": {}}, "caveats": ["The potential feels no long-range field, and it sets where the ions near the interface end up, and so the interface's dipole. Melting eight pairs again in r²SCAN moved their mean barriers by up to 0.7 eV, and the standard errors leave that out.", "A stack has a gap if r²SCAN gives it over 0.3 eV at its one k-point. The others are averaged in, and the mean is unsound if they are the majority.", "By our own rule, a cell is partly crystallised if its cations' strongest Bragg peak is over half a perfect crystal's. Glassy ones have 0.15 to 0.4 of it, and some lie between.", "The hybrid's gaps of these glasses can miss those of real films by about 2 eV either way. Silica's is 9.9 eV against a measured 8.9 (Afanas'ev and Stesmans, 2000)."], "this_stack": {"electron_barrier_ev": 0.737, "hole_barrier_ev": 4.126, "r2scan_gap_at_one_k_point_ev": 0.734}, "mean_of_all_stacks": {"electron_barrier_ev": 0.747, "hole_barrier_ev": 4.116, "percent_with_a_gap": 80.0}, "partly_crystallised": false, "strongest_bragg_peak_of_the_cations": 0.238, "mean_atom_of_the_channel_faces": {"bonds_to_insulator_anions": 2.125, "bonds_to_insulator_cations": 0.062, "bonds_along_the_face": 0.0, "share_with_under_four_bonds": 0.0}, "largest_force_left_ev_angstrom": 0.38, "quench_ps": 13.8, "structure_from_learned_potential": {"lattice_angstrom": [[12.272, 0.0, 0.0], [0.0, 12.272, 0.0], [0.0, 0.0, 38.306]], "sites_fractional": [["Ga", 0.9887, 0.976, 0.3949], ["Ga", 0.2664, 0.297, 0.4011], ["Ga", 0.9932, 0.4533, 0.4029], ["Ga", 0.2684, 0.7502, 0.4039], ["Ga", 0.461, 0.9653, 0.3928], ["Ga", 0.7898, 0.2626, 0.4072], ["Ga", 0.4772, 0.471, 0.4013], ["Ga", 0.821, 0.7674, 0.4108], ["Sb", 0.1271, 0.3761, 0.3554], ["Sb", 0.3611, 0.1304, 0.3622], ["Sb", 0.132, 0.8646, 0.3588], ["Sb", 0.3781, 0.6204, 0.3592], ["Sb", 0.6354, 0.3702, 0.3656], ["Sb", 0.8648, 0.1167, 0.3598], ["Sb", 0.6306, 0.8603, 0.3644], ["Sb", 0.8793, 0.6138, 0.3643], ["Ga", 0.9946, 0.2429, 0.3206], ["Ga", 0.2466, 0.0007, 0.3205], ["Ga", 0.9987, 0.7447, 0.3214], ["Ga", 0.2526, 0.5052, 0.3187], ["Ga", 0.5027, 0.2476, 0.3237], ["Ga", 0.7367, 0.9917, 0.3211], ["Ga", 0.503, 0.75, 0.3213], ["Ga", 0.7451, 0.4991, 0.3223], ["Sb", 0.125, 0.125, 0.2803], ["Sb", 0.375, 0.375, 0.2803], ["Sb", 0.125, 0.625, 0.2803], ["Sb", 0.375, 0.875, 0.2803], ["Sb", 0.625, 0.125, 0.2803], ["Sb", 0.875, 0.375, 0.2803], ["Sb", 0.625, 0.625, 0.2803], ["Sb", 0.875, 0.875, 0.2803], ["Ga", 0.0, 0.0, 0.2403], ["Ga", 0.25, 0.25, 0.2403], ["Ga", 0.0, 0.5, 0.2403], ["Ga", 0.25, 0.75, 0.2403], ["Ga", 0.5, 0.0, 0.2403], ["Ga", 0.75, 0.25, 0.2403], ["Ga", 0.5, 0.5, 0.2403], ["Ga", 0.75, 0.75, 0.2403], ["Sb", 0.125, 0.375, 0.2002], ["Sb", 0.375, 0.125, 0.2002], ["Sb", 0.125, 0.875, 0.2002], ["Sb", 0.375, 0.625, 0.2002], ["Sb", 0.625, 0.375, 0.2002], ["Sb", 0.875, 0.125, 0.2002], ["Sb", 0.625, 0.875, 0.2002], ["Sb", 0.875, 0.625, 0.2002], ["Ga", 0.0, 0.25, 0.1602], ["Ga", 0.25, 0.0, 0.1602], ["Ga", 0.0, 0.75, 0.1602], ["Ga", 0.25, 0.5, 0.1602], ["Ga", 0.5, 0.25, 0.1602], ["Ga", 0.75, 0.0, 0.1602], ["Ga", 0.5, 0.75, 0.1602], ["Ga", 0.75, 0.5, 0.1602], ["Sb", 0.125, 0.125, 0.1201], ["Sb", 0.375, 0.375, 0.1201], ["Sb", 0.125, 0.625, 0.1201], ["Sb", 0.375, 0.875, 0.1201], ["Sb", 0.625, 0.125, 0.1201], ["Sb", 0.875, 0.375, 0.1201], ["Sb", 0.625, 0.625, 0.1201], ["Sb", 0.875, 0.875, 0.1201], ["Ga", 0.001, 0.0009, 0.0805], ["Ga", 0.2531, 0.2576, 0.0778], ["Ga", 0.9964, 0.5026, 0.0784], ["Ga", 0.2615, 0.7413, 0.0783], ["Ga", 0.5014, 0.0005, 0.0797], ["Ga", 0.762, 0.2369, 0.0798], ["Ga", 0.4991, 0.5002, 0.0785], ["Ga", 0.739, 0.7593, 0.0816], ["Sb", 0.1399, 0.3983, 0.0355], ["Sb", 0.3849, 0.1298, 0.0398], ["Sb", 0.1209, 0.8658, 0.0442], ["Sb", 0.3867, 0.6223, 0.0344], ["Sb", 0.6229, 0.3548, 0.0427], ["Sb", 0.9036, 0.1383, 0.0377], ["Sb", 0.6309, 0.8855, 0.0375], ["Sb", 0.8479, 0.6221, 0.0437], ["Ga", 0.0772, 0.2423, 0.9927], ["Ga", 0.229, 0.0214, 0.0092], ["Ga", 0.9621, 0.7631, 0.0082], ["Ga", 0.2182, 0.5513, 0.9853], ["Ga", 0.5184, 0.2373, 0.9937], ["Ga", 0.8052, 0.9776, 0.005], ["Ga", 0.5207, 0.7547, 0.992], ["Ga", 0.744, 0.4686, 0.0016], ["O", 0.7087, 0.0121, 0.4822], ["O", 0.391, 0.4584, 0.612], ["O", 0.8069, 0.6747, 0.7322], ["O", 0.9475, 0.4511, 0.9093], ["O", 0.0102, 0.9586, 0.6262], ["Nb", 0.229, 0.0835, 0.517], ["O", 0.1608, 0.2808, 0.4362], ["O", 0.7353, 0.5207, 0.7901], ["O", 0.109, 0.8288, 0.7759], ["O", 0.594, 0.5661, 0.7252], ["O", 0.935, 0.3181, 0.4203], ["O", 0.5284, 0.542, 0.4419], ["O", 0.2958, 0.9709, 0.6106], ["O", 0.5634, 0.7835, 0.8903], ["O", 0.8111, 0.8022, 0.9085], ["O", 0.1391, 0.7381, 0.4315], ["Nb", 0.6433, 0.8584, 0.6445], ["O", 0.7635, 0.0353, 0.9628], ["O", 0.6455, 0.3481, 0.6033], ["O", 0.3913, 0.5798, 0.5078], ["O", 0.0946, 0.1469, 0.4932], ["O", 0.3557, 0.8688, 0.4184], ["O", 0.4194, 0.762, 0.9543], ["O", 0.1363, 0.1116, 0.988], ["Nb", 0.4381, 0.997, 0.5964], ["O", 0.1664, 0.1629, 0.6362], ["O", 0.0516, 0.3085, 0.8757], ["O", 0.0811, 0.2996, 0.9482], ["O", 0.8899, 0.1508, 0.4579], ["O", 0.7619, 0.9625, 0.6309], ["O", 0.136, 0.7219, 0.8345], ["O", 0.2655, 0.346, 0.9072], ["O", 0.4896, 0.8868, 0.5709], ["O", 0.276, 0.3002, 0.5869], ["O", 0.8751, 0.173, 0.5222], ["Nb", 0.2778, 0.681, 0.5287], ["Nb", 0.6362, 0.2245, 0.5726], ["O", 0.4912, 0.0101, 0.4388], ["O", 0.2801, 0.791, 0.907], ["O", 0.0749, 0.1693, 0.5629], ["O", 0.7308, 0.8272, 0.683], ["O", 0.3028, 0.765, 0.6274], ["Nb", 0.0768, 0.2281, 0.6087], ["Nb", 0.8935, 0.838, 0.4789], ["Nb", 0.9843, 0.0753, 0.5304], ["O", 0.7786, 0.5871, 0.9319], ["O", 0.1485, 0.9597, 0.7053], ["Nb", 0.939, 0.5435, 0.9489], ["O", 0.7247, 0.3648, 0.8909], ["O", 0.4963, 0.3269, 0.5552], ["O", 0.7046, 0.237, 0.4476], ["O", 0.1492, 0.5327, 0.8852], ["O", 0.9941, 0.797, 0.7061], ["O", 0.9332, 0.9852, 0.9042], ["O", 0.9037, 0.9752, 0.6919], ["O", 0.2301, 0.5356, 0.5617], ["O", 0.331, 0.6503, 0.4385], ["O", 0.8856, 0.4552, 0.9832], ["O", 0.7209, 0.0635, 0.8903], ["Nb", 0.3756, 0.2391, 0.5572], ["Nb", 0.6478, 0.8575, 0.4893], ["O", 0.0938, 0.516, 0.9543], ["O", 0.5664, 0.5222, 0.6533], ["Nb", 0.1934, 0.848, 0.7374], ["O", 0.596, 0.7385, 0.5225], ["O", 0.3283, 0.5252, 0.9512], ["O", 0.9561, 0.9731, 0.4947], ["O", 0.2124, 0.7279, 0.7085], ["O", 0.5866, 0.5777, 0.5805], ["Nb", 0.1114, 0.3898, 0.9108], ["Nb", 0.498, 0.6361, 0.6911], ["O", 0.0429, 0.5194, 0.4429], ["Nb", 0.4565, 0.8027, 0.7698], ["O", 0.4171, 0.7099, 0.8003], ["O", 0.0697, 0.0829, 0.4194], ["O", 0.6118, 0.7678, 0.7546], ["O", 0.9055, 0.8939, 0.426], ["O", 0.167, 0.6262, 0.4993], ["O", 0.3144, 0.9354, 0.9794], ["O", 0.7438, 0.1389, 0.5905], ["O", 0.699, 0.5904, 0.8725], ["O", 0.8974, 0.8179, 0.7772], ["O", 0.7576, 0.9443, 0.8326], ["O", 0.346, 0.0768, 0.5537], ["Nb", 0.4132, 0.9156, 0.4667], ["Nb", 0.441, 0.7069, 0.9069], ["Nb", 0.7943, 0.5761, 0.8334], ["O", 0.6628, 0.4389, 0.9612], ["O", 0.2924, 0.0087, 0.481], ["Nb", 0.3834, 0.3983, 0.9323], ["O", 0.8597, 0.4443, 0.8431], ["O", 0.096, 0.3833, 0.6074], ["O", 0.3337, 0.7865, 0.4986], ["Nb", 0.03, 0.9118, 0.6765], ["O", 0.935, 0.1764, 0.6251], ["O", 0.3772, 0.3758, 0.4167], ["O", 0.5292, 0.9678, 0.6361], ["O", 0.9097, 0.6996, 0.4485], ["O", 0.8992, 0.8782, 0.9833], ["Nb", 0.8543, 0.0217, 0.8645], ["O", 0.6459, 0.7535, 0.9614], ["Zr", 0.8841, 0.3158, 0.8776], ["O", 0.9605, 0.6933, 0.9624], ["O", 0.7331, 0.8088, 0.4509], ["O", 0.4087, 0.3114, 0.9699], ["O", 0.1132, 0.892, 0.9497], ["O", 0.5106, 0.4022, 0.9054], ["O", 0.7835, 0.8352, 0.5141], ["O", 0.4353, 0.7209, 0.7255], ["Zr", 0.1781, 0.8615, 0.6026], ["O", 0.062, 0.7406, 0.9016], ["O", 0.0048, 0.7614, 0.4995], ["O", 0.5394, 0.7503, 0.6625], ["Nb", 0.6933, 0.871, 0.7949], ["Nb", 0.2333, 0.4582, 0.6003], ["O", 0.3263, 0.8893, 0.7556], ["O", 0.8465, 0.2302, 0.9243], ["Nb", 0.5433, 0.4673, 0.6105], ["Nb", 0.0637, 0.6565, 0.4624], ["Nb", 0.2468, 0.8241, 0.9553], ["O", 0.5048, 0.1439, 0.5865], ["O", 0.6047, 0.1993, 0.9557], ["Nb", 0.1812, 0.6779, 0.8778], ["O", 0.1122, 0.7916, 0.6467], ["O", 0.2948, 0.235, 0.5163], ["Nb", 0.4459, 0.6409, 0.4668], ["Nb", 0.7563, 0.1543, 0.4847], ["O", 0.9162, 0.6717, 0.8322], ["O", 0.1407, 0.987, 0.5407], ["O", 0.3495, 0.6348, 0.876], ["O", 0.3597, 0.5928, 0.6755], ["Nb", 0.0383, 0.1982, 0.4464], ["O", 0.4022, 0.6916, 0.566], ["O", 0.9063, 0.9966, 0.5664], ["Nb", 0.6915, 0.7192, 0.9171], ["O", 0.1933, 0.7675, 0.5627], ["O", 0.669, 0.2154, 0.5249], ["O", 0.5216, 0.784, 0.4605], ["Nb", 0.8731, 0.0414, 0.6112], ["O", 0.7154, 0.7164, 0.8065], ["Nb", 0.9959, 0.7961, 0.8129], ["Nb", 0.6921, 0.632, 0.7576], ["Nb", 0.7279, 0.1417, 0.9327], ["O", 0.1824, 0.559, 0.6362], ["O", 0.8829, 0.1637, 0.8523], ["Nb", 0.5452, 0.7255, 0.5672], ["Zr", 0.8384, 0.8441, 0.7232], ["Nb", 0.6524, 0.4713, 0.9143], ["O", 0.7441, 0.9392, 0.7549], ["O", 0.2054, 0.7021, 0.981], ["O", 0.5459, 0.6021, 0.9213], ["O", 0.5186, 0.9405, 0.5023], ["O", 0.9689, 0.9158, 0.8395], ["O", 0.6511, 0.7798, 0.6032], ["Nb", 0.2374, 0.6802, 0.6596], ["O", 0.5456, 0.9074, 0.798], ["Zr", 0.9661, 0.8454, 0.9311]]}, "structure_after_r2scan": {"lattice_angstrom": [[12.272, 0.0, 0.0], [0.0, 12.272, 0.0], [0.0, 0.0, 38.306]], "sites_fractional": [["Ga", 0.9832, 0.977, 0.393], ["Ga", 0.2738, 0.2933, 0.3999], ["Ga", 0.9882, 0.4541, 0.4012], ["Ga", 0.2668, 0.751, 0.4028], ["Ga", 0.4624, 0.9643, 0.3949], ["Ga", 0.7881, 0.2616, 0.4042], ["Ga", 0.4796, 0.4719, 0.4007], ["Ga", 0.8099, 0.775, 0.4094], ["Sb", 0.1292, 0.3753, 0.3563], ["Sb", 0.3652, 0.1266, 0.3628], ["Sb", 0.1323, 0.8681, 0.3595], ["Sb", 0.3786, 0.6199, 0.3594], ["Sb", 0.6375, 0.3725, 0.3652], ["Sb", 0.8627, 0.1158, 0.3582], ["Sb", 0.6297, 0.86, 0.3651], ["Sb", 0.8768, 0.6157, 0.3648], ["Ga", 0.9965, 0.2441, 0.3203], ["Ga", 0.2477, 0.0019, 0.3201], ["Ga", 0.0005, 0.7449, 0.3216], ["Ga", 0.2522, 0.5052, 0.3185], ["Ga", 0.504, 0.2471, 0.3233], ["Ga", 0.7346, 0.9897, 0.3201], ["Ga", 0.5026, 0.7484, 0.3208], ["Ga", 0.7476, 0.501, 0.3215], ["Sb", 0.125, 0.125, 0.2803], ["Sb", 0.375, 0.375, 0.2803], ["Sb", 0.125, 0.625, 0.2803], ["Sb", 0.375, 0.875, 0.2803], ["Sb", 0.625, 0.125, 0.2803], ["Sb", 0.875, 0.375, 0.2803], ["Sb", 0.625, 0.625, 0.2803], ["Sb", 0.875, 0.875, 0.2803], ["Ga", 0.0, 0.0, 0.2403], ["Ga", 0.25, 0.25, 0.2403], ["Ga", 0.0, 0.5, 0.2403], ["Ga", 0.25, 0.75, 0.2403], ["Ga", 0.5, 0.0, 0.2403], ["Ga", 0.75, 0.25, 0.2403], ["Ga", 0.5, 0.5, 0.2403], ["Ga", 0.75, 0.75, 0.2403], ["Sb", 0.125, 0.375, 0.2002], ["Sb", 0.375, 0.125, 0.2002], ["Sb", 0.125, 0.875, 0.2002], ["Sb", 0.375, 0.625, 0.2002], ["Sb", 0.625, 0.375, 0.2002], ["Sb", 0.875, 0.125, 0.2002], ["Sb", 0.625, 0.875, 0.2002], ["Sb", 0.875, 0.625, 0.2002], ["Ga", 0.0, 0.25, 0.1602], ["Ga", 0.25, 0.0, 0.1602], ["Ga", 0.0, 0.75, 0.1602], ["Ga", 0.25, 0.5, 0.1602], ["Ga", 0.5, 0.25, 0.1602], ["Ga", 0.75, 0.0, 0.1602], ["Ga", 0.5, 0.75, 0.1602], ["Ga", 0.75, 0.5, 0.1602], ["Sb", 0.125, 0.125, 0.1201], ["Sb", 0.375, 0.375, 0.1201], ["Sb", 0.125, 0.625, 0.1201], ["Sb", 0.375, 0.875, 0.1201], ["Sb", 0.625, 0.125, 0.1201], ["Sb", 0.875, 0.375, 0.1201], ["Sb", 0.625, 0.625, 0.1201], ["Sb", 0.875, 0.875, 0.1201], ["Ga", 0.0011, 0.0008, 0.0809], ["Ga", 0.25, 0.2603, 0.0774], ["Ga", 0.9974, 0.5009, 0.0779], ["Ga", 0.2556, 0.7469, 0.0792], ["Ga", 0.5009, 0.0012, 0.08], ["Ga", 0.7602, 0.2392, 0.0796], ["Ga", 0.5036, 0.4954, 0.0798], ["Ga", 0.7392, 0.7577, 0.0809], ["Sb", 0.1361, 0.3956, 0.0332], ["Sb", 0.3758, 0.1232, 0.0404], ["Sb", 0.1138, 0.8639, 0.0425], ["Sb", 0.3991, 0.6333, 0.0381], ["Sb", 0.6157, 0.3487, 0.0416], ["Sb", 0.9015, 0.1363, 0.0372], ["Sb", 0.6291, 0.8866, 0.0367], ["Sb", 0.844, 0.616, 0.0429], ["Ga", 0.0616, 0.2332, 0.9929], ["Ga", 0.2218, 0.0169, 0.0077], ["Ga", 0.9556, 0.7559, 0.0068], ["Ga", 0.2514, 0.5545, 0.9953], ["Ga", 0.5015, 0.2298, 0.9944], ["Ga", 0.8038, 0.9749, 0.005], ["Ga", 0.5154, 0.7612, 0.9912], ["Ga", 0.7363, 0.4631, 0.0008], ["O", 0.7025, 0.029, 0.4875], ["O", 0.3664, 0.4645, 0.6136], ["O", 0.7761, 0.6744, 0.7311], ["O", 0.9211, 0.4406, 0.9072], ["O", 0.9586, 0.9844, 0.6331], ["Nb", 0.2207, 0.0844, 0.522], ["O", 0.1673, 0.2766, 0.436], ["O", 0.7114, 0.514, 0.7883], ["O", 0.1034, 0.8236, 0.774], ["O", 0.5647, 0.5687, 0.7236], ["O", 0.9343, 0.3112, 0.4198], ["O", 0.5316, 0.5451, 0.441], ["O", 0.3025, 0.9759, 0.6122], ["O", 0.5429, 0.7715, 0.8902], ["O", 0.7976, 0.7934, 0.9061], ["O", 0.1332, 0.7244, 0.4285], ["Nb", 0.6332, 0.8678, 0.6452], ["O", 0.7565, 0.038, 0.9642], ["O", 0.6341, 0.3651, 0.6063], ["O", 0.3913, 0.5809, 0.507], ["O", 0.0988, 0.1392, 0.491], ["O", 0.353, 0.8696, 0.4204], ["O", 0.4084, 0.7536, 0.9555], ["O", 0.1433, 0.1161, 0.9848], ["Nb", 0.4401, 0.01, 0.599], ["O", 0.1413, 0.1556, 0.6305], ["O", 0.0293, 0.2989, 0.8748], ["O", 0.0527, 0.2892, 0.9477], ["O", 0.9024, 0.1674, 0.4749], ["O", 0.7397, 0.9605, 0.6217], ["O", 0.1228, 0.7143, 0.8332], ["O", 0.2436, 0.3425, 0.91], ["O", 0.4943, 0.8988, 0.5737], ["O", 0.2559, 0.2999, 0.5882], ["O", 0.8425, 0.1875, 0.5322], ["Nb", 0.2706, 0.6754, 0.5248], ["Nb", 0.6201, 0.2464, 0.5748], ["O", 0.4897, 0.0084, 0.441], ["O", 0.2642, 0.7706, 0.9093], ["O", 0.0772, 0.1691, 0.5535], ["O", 0.7216, 0.8439, 0.6824], ["O", 0.2981, 0.7668, 0.6232], ["Nb", 0.069, 0.231, 0.6006], ["Nb", 0.8904, 0.8411, 0.4778], ["Nb", 0.9631, 0.1025, 0.5209], ["O", 0.7581, 0.5801, 0.9307], ["O", 0.1262, 0.9597, 0.706], ["Nb", 0.9258, 0.5347, 0.9471], ["O", 0.7022, 0.3605, 0.8866], ["O", 0.4788, 0.3493, 0.5609], ["O", 0.7202, 0.2366, 0.4476], ["O", 0.1288, 0.5227, 0.882], ["O", 0.9576, 0.7869, 0.6923], ["O", 0.9207, 0.9762, 0.9033], ["O", 0.8991, 0.9805, 0.7047], ["O", 0.2242, 0.5312, 0.5586], ["O", 0.3332, 0.6514, 0.4374], ["O", 0.8766, 0.4481, 0.9826], ["O", 0.7039, 0.0477, 0.8918], ["Nb", 0.3635, 0.2503, 0.5592], ["Nb", 0.6442, 0.865, 0.4908], ["O", 0.073, 0.5038, 0.9486], ["O", 0.5396, 0.5415, 0.6512], ["Nb", 0.1855, 0.8537, 0.7363], ["O", 0.6005, 0.7484, 0.525], ["O", 0.3234, 0.5258, 0.952], ["O", 0.955, 0.9742, 0.4942], ["O", 0.1885, 0.7411, 0.7035], ["O", 0.5664, 0.5797, 0.5783], ["Nb", 0.0884, 0.3792, 0.9113], ["Nb", 0.4694, 0.6501, 0.6921], ["O", 0.026, 0.5136, 0.4436], ["Nb", 0.4258, 0.8047, 0.7728], ["O", 0.3677, 0.717, 0.8018], ["O", 0.0516, 0.0891, 0.419], ["O", 0.5752, 0.7547, 0.7593], ["O", 0.9013, 0.8968, 0.425], ["O", 0.1601, 0.6215, 0.496], ["O", 0.3051, 0.9279, 0.9779], ["O", 0.7197, 0.1516, 0.5914], ["O", 0.6869, 0.5845, 0.8701], ["O", 0.8986, 0.8061, 0.7731], ["O", 0.7376, 0.9319, 0.8331], ["O", 0.3459, 0.0898, 0.5566], ["Nb", 0.4063, 0.9164, 0.4685], ["Nb", 0.4243, 0.6926, 0.9081], ["Nb", 0.779, 0.5656, 0.8314], ["O", 0.6594, 0.4209, 0.9597], ["O", 0.2909, 0.0112, 0.4865], ["Nb", 0.3659, 0.3927, 0.9337], ["O", 0.8426, 0.4331, 0.8394], ["O", 0.0803, 0.3863, 0.6051], ["O", 0.3263, 0.7857, 0.4959], ["Nb", 0.0039, 0.9196, 0.6767], ["O", 0.9223, 0.1911, 0.6109], ["O", 0.3813, 0.375, 0.4164], ["O", 0.5224, 0.9831, 0.6398], ["O", 0.8997, 0.703, 0.447], ["O", 0.8919, 0.8727, 0.9824], ["Nb", 0.8346, 0.0097, 0.8653], ["O", 0.6348, 0.7536, 0.9596], ["Zr", 0.8648, 0.3074, 0.8758], ["O", 0.944, 0.6855, 0.961], ["O", 0.7286, 0.8236, 0.4516], ["O", 0.3927, 0.3112, 0.9724], ["O", 0.101, 0.8791, 0.9495], ["O", 0.4921, 0.3949, 0.9069], ["O", 0.7827, 0.8447, 0.5139], ["O", 0.3987, 0.7195, 0.7284], ["Zr", 0.1876, 0.8679, 0.5947], ["O", 0.0472, 0.7304, 0.9002], ["O", 0.0012, 0.7616, 0.4975], ["O", 0.5198, 0.771, 0.6692], ["Nb", 0.6655, 0.8601, 0.7972], ["Nb", 0.2148, 0.4673, 0.5995], ["O", 0.3158, 0.9068, 0.754], ["O", 0.8203, 0.227, 0.9225], ["Nb", 0.5211, 0.4765, 0.6099], ["Nb", 0.0521, 0.6532, 0.4602], ["Nb", 0.2343, 0.8126, 0.9571], ["O", 0.4931, 0.1654, 0.5902], ["O", 0.5817, 0.1861, 0.9557], ["Nb", 0.1665, 0.6644, 0.8768], ["O", 0.1073, 0.822, 0.6391], ["O", 0.2859, 0.2386, 0.5183], ["Nb", 0.4473, 0.6421, 0.4655], ["Nb", 0.7408, 0.1719, 0.4904], ["O", 0.9019, 0.6605, 0.8293], ["O", 0.1647, 0.9762, 0.5504], ["O", 0.3349, 0.621, 0.8765], ["O", 0.3346, 0.6101, 0.6723], ["Nb", 0.0394, 0.2076, 0.4452], ["O", 0.3948, 0.7057, 0.5633], ["O", 0.9063, 0.0077, 0.5618], ["Nb", 0.6772, 0.7119, 0.9157], ["O", 0.1873, 0.7545, 0.5591], ["O", 0.6423, 0.2372, 0.5256], ["O", 0.5212, 0.7856, 0.4625], ["Nb", 0.8525, 0.0514, 0.6037], ["O", 0.7022, 0.7092, 0.8054], ["Nb", 0.9863, 0.7836, 0.8122], ["Nb", 0.6649, 0.6252, 0.7571], ["Nb", 0.7074, 0.1344, 0.933], ["O", 0.1569, 0.5768, 0.6308], ["O", 0.862, 0.1494, 0.8518], ["Nb", 0.5367, 0.7337, 0.5681], ["Zr", 0.8283, 0.8391, 0.7254], ["Nb", 0.6379, 0.4617, 0.9143], ["O", 0.718, 0.9204, 0.7569], ["O", 0.1951, 0.6913, 0.9836], ["O", 0.5358, 0.5925, 0.9222], ["O", 0.5132, 0.9422, 0.5043], ["O", 0.9498, 0.9, 0.8383], ["O", 0.6307, 0.7661, 0.6089], ["Nb", 0.2148, 0.6967, 0.6547], ["O", 0.5184, 0.8998, 0.8022], ["Zr", 0.9544, 0.8351, 0.9299]]}, "definitions": "The barrier for holes is the channel's valence edge less the insulator's, and that for electrons is the insulator's conduction edge less the channel's. By our own rule, the glass's valence edge passes over one filled level for every 20 anions, which in oxides usually puts it 0.2 to 0.7 eV under the highest, and with nitrogen can put it further. Its conduction edge passes over up to as many empty levels that are spread over fewer than ten atoms.", "run_times": ["r²SCAN and HSE06 on the channel's crystal in our DFT code (8 atoms): 64 s on 16 vCPUs (AMD EPYC).", "melt, quench and vibrations of the glass with PET-MAD, 6 runs (100 atoms): 1,898 to 2,114 s each on 4 vCPUs (AMD EPYC).", "r²SCAN relaxation of the glass in our DFT code, 6 runs (100 atoms): 199 to 458 s each on 16 vCPUs (AMD EPYC).", "levels of the glass in our DFT code, once with HSE06 and twice with dielectric-dependent PBE0, 6 runs (100 atoms): 321 to 491 s each on 16 vCPUs (AMD EPYC, Intel Xeon).", "melt and quench of the insulator on the channel with PET-MAD, 10 runs (245 atoms): 671 to 1,405 s each on 16 vCPUs (AMD EPYC, Intel Xeon).", "r²SCAN relaxation of the stack in our DFT code, 10 runs (245 atoms): 485 to 828 s each on 16 vCPUs (AMD EPYC, Intel Xeon)."]}